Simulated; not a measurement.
{"formula": "Ti2GaSi", "space_group": "Amm2", "property": "electric field gradients and quadrupole couplings", "method": {"name": "r²SCAN", "program": "dft", "known_error": "In our tests on 74 crystals, 83 quadrupole couplings of various elements lay typically 10% from the measured ones, and within 25% four times in five, though small ones can be far off."}, "notes": ["The gradients are for atoms at rest. Vzz is the tensor's principal value of largest size. A coupling is the size of eQVzz/h, for the isotope's tabulated quadrupole moment Q (Stone, IAEA, INDC(NDS)-0833, 2021). A site's number counts its element's sites in the structure's order."], "caution": "Some of these results are doubtful; see the notes after them.", "values": {"sites": {"Ti1": {"Vzz_1e21_V_per_m2": -1.55, "asymmetry": 0.03, "isotope": "49Ti", "quadrupole_coupling_size_MHz": 9.25, "highest_NQR_line_MHz": 1.98}, "Ti2": {"Vzz_1e21_V_per_m2": 0.43, "asymmetry": 0.8, "isotope": "49Ti", "quadrupole_coupling_size_MHz": 2.56, "highest_NQR_line_MHz": 0.511}, "Ga": {"Vzz_1e21_V_per_m2": -2.0, "asymmetry": 0.55, "Vzz_axis": "along b", "isotope": "69Ga", "quadrupole_coupling_size_MHz": 8.29, "highest_NQR_line_MHz": 4.35}, "Si": {"Vzz_1e21_V_per_m2": -0.96, "asymmetry": 0.05}}}, "structure": {"cell": {"a": 3.65, "b": 3.593, "c": 9.487}, "sites": [["Ti", "2a", 0, 0, 0], ["Ti", "2b", 0.5, 0, 0.2827], ["Ga", "2a", 0, 0, 0.7272], ["Si", "2b", 0.5, 0, 0.5555]], "relaxed_in": "r²SCAN", "starting_structure": "a calculated one from the Alexandria database"}, "ground_state": {"method": "r²SCAN", "program": "dft", "energy_above_hull_meV_per_atom": 43, "magnetic_order": "none"}, "notes_on_the_results": {"notes": ["By Löwdin's projections, Ga's p orbital along the axis of Vzz holds 0.95 electrons, and the two across it 0.86 each on average. These counts move charge from anions to cations, so they compare only between sites with like neighbours, and to about 0.03 electron. In our tests an imbalance of under 0.2 electron followed the gradient poorly.", "At Ti1, Ti2 and Si, a coarser mesh of k-points may change the gradient by up to a quarter, or by 0.04 × 10²¹ V/m² where it is small.", "Where the asymmetry is near 1, Vzz's sign and axis say little."]}, "run_times": {"this_property": ["r²SCAN single point with electric field gradients, 2 runs (4 atoms): 10 s (6,318 k-points) and 37 s (16,224 k-points) on 16 vCPUs.", "r²SCAN single point (4 atoms, 3,600 k-points): 48 s on 4 vCPUs (Intel Xeon).", "Together these used 16 vCPU-minutes."]}}